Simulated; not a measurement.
{"material": "amorphous Si₅₂Ge₃₄Al₁₄ oxide", "family": "silicate glasses and oxynitrides", "design": {"base": "Si", "second": "Ge", "second_percent": 34, "third": "Al", "third_percent": 14, "fourth": null, "fourth_percent": 0, "nitrogen": 0}, "nominal_atomic_percent": {"Al": 4.78, "Ge": 11.6, "O": 65.87, "Si": 17.75}, "method": "One cell of this glass, which learned potentials quenched from the melt and DFT then relaxed. One cell's values scatter about the glass's. Springs kept the hot anions from pairing. So fast a quench leaves more disorder than a real glass has, and the composition may really crystallise or unmix. VASP then calculated the cells in r²SCAN+rVV10 at one k-point, without spin. A cell counts as relaxed if no force is over 0.15 eV/Å. A learned potential proposes how the ions follow a strain or a field, and directions in which it slides are pinned. That can leave one cell's modulus a fifth too high. The moduli are Voigt's averages, an upper bound. Neighbours are counted within 1.32 times the cation's usual distance to its three nearest anions, and their means are over the cations. The mean bond length averages each kind of bond's median. The formation energy is from the elements' crystals and molecules, whose runs had their own cutoff and k-meshes, with no correction. The electrons' responses are plain r²SCAN's. The spectrum is of independent electrons on a finer mesh, with the empty bands raised by HSE06's shift. Tauc's line is fitted where α is 30,000 to 200,000 per cm, and no gap is given where it ends well below the cells' lowest transitions. The index is at 633 nm, from ε∞ in a finite field, with that spectrum's dispersion.", "check_against_measurements": {"summary": "Against measurements on dense films and bulk glasses of oxides and oxynitrides, this method's mean error, and its root-mean-square error in a change, were: density 1% low and 5% (45 cases); Young's modulus 18% low and 21% (29 cases); index 1% high and 3% (34 cases); dielectric constant κ 3% low and 37% (76 cases); Tauc gap 13% low and 23% (31 cases, and 1 with no value). Over amorphous materials of all sorts, they were 1% high and 2% for 50 bond lengths, and 1% high and 13% for 53 coordination numbers. No formation energy or thermal conductivity was compared.", "properties": {"density": {"bar": "met", "least_change_taken_as_resolved": "12%"}, "Young's modulus": {"bar": "missed, with an error in a change of 21% (23% among films), against a bar of 11% and 64% for predicting no change", "least_change_taken_as_resolved": "26%"}, "refractive index": {"bar": "missed, with an error in a change of 4.1% among films, against a bar of 3.5% and 19% for predicting no change", "least_change_taken_as_resolved": "7%"}, "dielectric constant κ": {"bar": "missed, with an error in a change of 37% (45% among films), against a bar of 15% and 90% for predicting no change", "least_change_taken_as_resolved": "45%"}, "Tauc gap": {"bar": "missed, with an error in a change of 23%, against a bar of 9% and 39% for predicting no change", "least_change_taken_as_resolved": "26%"}, "mean bond length": {"bar": "missed, with an error in a change of 2.7% among films, against a bar of 2% and 22% for predicting no change", "least_change_taken_as_resolved": "4%"}, "mean coordination number": {"bar": "missed, with an error in a change of 13% (15% among films), against a bar of 10% and 69% for predicting no change", "least_change_taken_as_resolved": "17%"}}}, "atoms_in_the_cell": {"Al": 4, "Ge": 12, "O": 66, "Si": 18}, "density_g_per_cm3": 2.913, "youngs_modulus_gpa": 59.366, "mean_coordination": 4.029, "mean_bond_length_angstrom": 1.685, "formation_energy_ev_per_atom": -2.533, "static_dielectric_constant": 5.258, "refractive_index": 1.557, "tauc_gap_ev": 5.603, "bulk_modulus_gpa": 42.694, "shear_modulus_gpa": 23.404, "electronic_dielectric_constant": 2.39, "hse06_gap_between_levels_at_gamma_ev": 4.952, "failures": [], "structure_from_the_learned_potential": {"cubic_cell_side_angstrom": 11.362, "positions_angstrom": {"Al": [[7.805, 9.097, 8.607], [3.666, 6.947, 6.17], [5.562, 8.183, 4.544], [3.289, 3.711, 5.728]], "Ge": [[9.146, 6.993, 6.646], [6.409, 10.013, 10.597], [2.646, 5.421, 3.33], [10.251, 7.087, 9.686], [1.107, 6.325, 7.541], [11.208, 10.039, 10.859], [4.527, 4.684, 9.709], [2.772, 8.372, 3.06], [9.979, 9.712, 2.37], [6.694, 5.595, 5.83], [7.888, 0.509, 6.95], [7.342, 10.692, 4.082]], "O": [[11.312, 5.981, 8.857], [10.417, 8.048, 1.952], [8.12, 0.461, 5.197], [1.61, 0.674, 4.482], [2.776, 6.036, 7.451], [6.224, 9.71, 4.942], [0.98, 2.585, 9.077], [0.505, 5.598, 6.061], [9.401, 5.292, 6.56], [9.893, 6.331, 11.189], [2.978, 2.988, 4.189], [6.138, 9.342, 0.8], [4.992, 1.454, 1.027], [4.697, 4.42, 0.058], [3.735, 8.214, 4.574], [6.091, 8.686, 9.266], [2.21, 2.939, 6.803], [0.975, 9.702, 5.522], [10.96, 3.229, 6.842], [3.068, 5.401, 5.05], [3.659, 8.556, 10.132], [10.427, 4.136, 4.372], [8.452, 3.23, 2.841], [11.173, 11.331, 9.697], [1.405, 3.325, 0.116], [10.511, 8.745, 9.93], [6.794, 1.852, 7.275], [6.593, 4.755, 1.851], [3.999, 0.751, 3.331], [7.108, 4.703, 4.434], [1.9, 9.858, 3.066], [3.272, 1.742, 10.355], [4.934, 6.31, 9.236], [7.508, 10.229, 7.37], [8.018, 7.468, 1.195], [9.309, 0.912, 7.919], [4.146, 5.461, 2.454], [3.416, 8.423, 1.423], [10.843, 10.614, 3.589], [10.29, 10.579, 0.869], [8.396, 9.683, 3.075], [1.83, 1.832, 2.165], [0.955, 8.078, 7.511], [4.899, 3.528, 6.311], [10.521, 10.016, 7.467], [0.519, 0.847, 7.293], [6.543, 0.199, 2.789], [1.79, 6.956, 3.167], [8.872, 7.527, 8.392], [7.604, 7.142, 5.921], [6.086, 7.775, 2.977], [5.588, 6.793, 0.62], [6.948, 4.639, 7.247], [10.264, 8.038, 5.85], [5.483, 3.428, 8.958], [2.861, 4.256, 9.489], [1.476, 4.483, 2.499], [10.828, 3.122, 1.921], [8.063, 9.97, 10.108], [5.479, 0.074, 10.219], [4.223, 8.136, 7.437], [1.368, 9.311, 11.289], [3.429, 10.798, 0.26], [5.856, 2.663, 3.233], [9.637, 5.534, 2.277], [5.308, 6.619, 5.516]], "Si": [[4.613, 7.888, 8.966], [0.018, 8.993, 6.576], [9.86, 4.022, 2.848], [6.969, 3.812, 3.1], [5.215, 5.354, 1.254], [9.485, 6.842, 1.351], [5.354, 1.257, 2.601], [10.708, 0.123, 8.137], [1.066, 3.168, 1.667], [0.982, 10.589, 4.173], [6.02, 3.27, 7.428], [0.881, 2.423, 7.462], [4.264, 0.729, 11.142], [2.616, 1.571, 3.569], [6.472, 7.872, 1.448], [2.978, 9.261, 0.089], [2.159, 2.934, 10.116], [10.679, 4.502, 5.915]]}}, "structure_relaxed_by_dft": {"cubic_cell_side_angstrom": 11.315, "positions_angstrom": {"Al": [[7.809, 9.053, 8.588], [3.641, 6.935, 6.135], [5.541, 8.154, 4.546], [3.278, 3.723, 5.702]], "Ge": [[9.114, 6.972, 6.592], [6.398, 9.991, 10.551], [2.61, 5.404, 3.311], [10.22, 7.029, 9.653], [1.121, 6.263, 7.52], [11.166, 9.982, 10.827], [4.501, 4.672, 9.657], [2.757, 8.354, 3.054], [9.943, 9.662, 2.382], [6.66, 5.566, 5.815], [7.868, 0.498, 6.922], [7.311, 10.655, 4.062]], "O": [[11.289, 5.914, 8.84], [10.389, 7.999, 1.963], [8.11, 0.468, 5.168], [1.591, 0.701, 4.483], [2.796, 5.994, 7.423], [6.174, 9.698, 4.926], [0.957, 2.57, 9.029], [0.513, 5.556, 6.029], [9.356, 5.267, 6.505], [9.856, 6.275, 11.158], [2.969, 3.001, 4.159], [6.108, 9.331, 0.804], [4.956, 1.464, 1.018], [4.652, 4.406, 0.055], [3.712, 8.187, 4.572], [6.091, 8.651, 9.233], [2.206, 2.931, 6.766], [1.016, 9.654, 5.515], [10.905, 3.192, 6.8], [3.042, 5.4, 5.026], [3.659, 8.515, 10.092], [10.393, 4.081, 4.339], [8.397, 3.179, 2.829], [11.154, 11.278, 9.665], [1.391, 3.325, 0.106], [10.439, 8.696, 9.905], [6.755, 1.83, 7.239], [6.561, 4.739, 1.833], [3.977, 0.74, 3.326], [7.093, 4.696, 4.411], [1.892, 9.847, 3.049], [3.256, 1.753, 10.287], [4.947, 6.283, 9.171], [7.506, 10.164, 7.331], [7.987, 7.458, 1.181], [9.276, 0.911, 7.903], [4.116, 5.448, 2.446], [3.426, 8.395, 1.43], [10.785, 10.565, 3.62], [10.266, 10.543, 0.892], [8.351, 9.625, 3.068], [1.822, 1.823, 2.147], [0.943, 8.016, 7.501], [4.892, 3.552, 6.277], [10.477, 9.961, 7.443], [0.532, 0.82, 7.251], [6.53, 0.218, 2.763], [1.756, 6.947, 3.155], [8.849, 7.481, 8.353], [7.563, 7.125, 5.883], [6.055, 7.745, 2.976], [5.557, 6.782, 0.606], [6.939, 4.619, 7.239], [10.24, 8.009, 5.795], [5.445, 3.397, 8.926], [2.826, 4.268, 9.439], [1.43, 4.474, 2.483], [10.76, 3.08, 1.887], [8.059, 9.956, 10.075], [5.455, 0.089, 10.157], [4.2, 8.123, 7.398], [1.361, 9.22, 11.248], [3.397, 10.763, 0.244], [5.797, 2.668, 3.233], [9.568, 5.498, 2.288], [5.277, 6.589, 5.501]], "Si": [[4.612, 7.865, 8.92], [0.035, 8.949, 6.553], [9.802, 3.977, 2.827], [6.929, 3.797, 3.085], [5.183, 5.345, 1.244], [9.443, 6.805, 1.356], [5.325, 1.259, 2.588], [10.673, 0.114, 8.113], [1.043, 3.151, 1.649], [0.981, 10.56, 4.178], [6.002, 3.255, 7.403], [0.876, 2.399, 7.417], [4.24, 0.738, 11.078], [2.603, 1.574, 3.556], [6.442, 7.856, 1.446], [2.973, 9.215, 0.09], [2.137, 2.934, 10.059], [10.633, 4.467, 5.875]]}}, "run_times": ["melt and quench on the learned potential PET-MAD-S 1.6 (with VASP's single points, to correct its pressure), 6 runs (99 to 102 atoms): 4,129 to 6,380 s each on 4 vCPUs (AMD EPYC, Intel Xeon).", "r²SCAN+rVV10 relaxation in VASP, 6 runs (99 to 102 atoms): 638 to 4,303 s each on 16 vCPUs (AMD EPYC, Intel Xeon).", "r²SCAN response to a field in VASP, 4 runs (99 to 100 atoms): 1,076 to 2,387 s each on 16 vCPUs (AMD EPYC, Intel Xeon).", "r²SCAN response to a field in VASP (again, by damped steps, as the Born charges had missed their sum rule), 2 runs (100 atoms): 2,668 to 7,215 s each on 16 vCPUs (AMD EPYC).", "r²SCAN+rVV10 force constants in VASP, 4 runs (99 to 100 atoms): 1,244 to 1,796 s each on 16 vCPUs (AMD EPYC).", "r²SCAN+rVV10 elastic constants in VASP, 5 runs (99 to 102 atoms): 1,413 to 3,237 s each on 16 vCPUs (AMD EPYC, Intel Xeon).", "HSE06 levels in VASP, 4 runs (99 to 100 atoms): 159 to 360 s each on 16 vCPUs (AMD EPYC, Intel Xeon).", "r²SCAN optical spectrum in VASP, 4 runs (99 to 100 atoms): 449 to 1,017 s each on 16 vCPUs (AMD EPYC, Intel Xeon).", "r²SCAN+rVV10 elastic constants in VASP, with no result: 2,409 s on 16 vCPUs (Intel Xeon)."]}